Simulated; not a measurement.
{"step": "Ru(CH3C(O)CC(CH3)O)(acac)(CO)2* → Ru(acac)(CO)2* + CH3C(O)CC(CH3)O*", "abbreviations": {"acac": "acetylacetonate, C5H7O2"}, "face": "CsCl-type RuSi(110)", "about": "Part of a network of reactions for the thermal atomic layer deposition of RuSi on itself. The slab was cut from the crystal at rev-vdW-DF2's lattice (a = 2.931 Å), and is 6.3 Å thick, with its lowest 50% of atoms held and Ru and Si outermost. In rev-vdW-DF2 it had the lowest surface energy of 8 endings of 5 low-index faces that aren't polar, each in its smallest cell, at chemical potentials midway between those of the film's equilibria with its two neighbouring solids. In rev-vdW-DF2's tests of this slab with Cl, CO and an adatom, a finer k-mesh than the energies' moved an energy of adsorption by up to 0.03 eV (1.5%), a wider cell (where the site was the same) by 0.02 eV (1.1%), and more held layers by 0.04 eV (2.2%), where the percentages are of those energies' mean size. The film is taken to be this form of the crystal, though it may grow in another, or be amorphous.", "method": "Plane-wave PAW DFT in our DFT code. rev-vdW-DF2 made the structures and vibrations, from starts that learned potentials proposed, and r²SCAN+rVV10, optB88-vdW and RPBE are single points on those structures. optB88-vdW is close kin to rev-vdW-DF2, so their agreement shows little, and RPBE has no dispersion, so it binds large fragments too weakly. A star marks what is adsorbed. Each fragment is alone in its cell on a clean face, where a film that grows is crowded and rough. Energies are electronic, with no zero-point energy unless they say so. The slab is Ru56Si56, with its lowest 56 atoms held, in a cell of 1.70 nm² by 25 Å, with a dipole correction. Its k-mesh is 2×2 shifted for structures and 3×3 for energies, which are extrapolated from a Gaussian smearing of 0.2 eV. Each energy had a search for lower electronic states. rev-vdW-DF2's also tested for a magnet, and the other methods have spin only where it found one. Wavenumbers are with the slab held still, so by the reduced mass the stretch of a bond to one of its atoms is too low, by up to about half where that atom is much the lighter. Reactants and products are each at their lowest found, and apart, from runs that aren't among those timed here. Atoms count as bonded within 1.22 times the sum of their covalent radii plus 0.1 Å, and hollows of different stacking aren't told apart.", "search": "The learned potential PET-MAD began 32 scans, and refined the lowest, which it also tried at 24 other places. Another learned potential climbed from 32 copies of the lowest tops. DFT tried 3 of the lowest paths, and a lower one may exist. Moves between sites and conformers are taken to be faster than the step. One calculator jumped between all these structures, which is the likely cause of any warning on its trajectory's energy.", "known_errors": ["Against 15 barriers of small molecules on Ru, Rh, Ir and NiAl, derived from measurements (three are those of functionals that match molecular beams, one of them RPBE), the mean absolute error was 0.41 eV (46% of the mean size) in rev-vdW-DF2, 0.50 (55%) in r²SCAN+rVV10, 0.35 (39%) in optB88-vdW and 0.16 (18%) in RPBE. On average rev-vdW-DF2 put the 7 from the gas 0.56 eV (77%) too low, the 5 splittings on the surface 0.29 eV (31%) too low and the 3 recombinations 0.28 eV (22%) too high. In rev-vdW-DF2, 29 differences between them of over 0.2 eV (0.87 on average) were 58% off, and 86% had the right sign. So rev-vdW-DF2 missed our pass mark (0.2 eV and 25%, with differences under 50% off and 85% right in sign). RPBE met it. Trends between faces are barely tested. No measured case had a halogen, a precursor or a large ligand, or was on Mo or a silicide.", "In all 26 whole reactions that were checked against tabulated enthalpies (of metal halides, carbonyls and RuO₄), all four methods put the way from the gaseous precursor to the film too far uphill, by a mean 1.6 to 1.9 eV a molecule (47% to 57% of the mean size). Their spread doesn't show this error, and how it's shared among the steps is unknown.", "A random 162 steps were searched again on PET-MAD alone, about three times as hard and from another seed. In rev-vdW-DF2 its top was over 0.1 eV lower (about 14% of a typical barrier) in 24, and that much higher in 11. Only 10 of the lower ones were converged saddles that lead to the products, and those were at most 0.5 eV lower.", "As a test of the program alone, VASP made r²SCAN+rVV10 single points on the same structures for 1099 steps of smaller fragments without spin. Its barriers differed from our DFT code's by a mean 0.004 eV (0.6% of their mean size), and by at most 0.03."], "outcome": "The top is a saddle that was converged on DFT's forces, with a negative curvature along its mode. DFT relaxations from its two sides gave the structures before and after it. Those could stop at 0.05 eV/Å, so either may be a shelf and no true minimum.", "top_above_the_reactants_eV": {"rev-vdW-DF2": 0.09, "r²SCAN+rVV10": 0.05, "optB88-vdW": 0.08, "RPBE": 0.13, "range": "0.08 eV, of values near zero (0.04 eV without RPBE)"}, "reaction_energy_eV": {"rev-vdW-DF2": -1.03, "r²SCAN+rVV10": -0.92, "optB88-vdW": -1.0, "RPBE": -1.26, "range": "0.34 eV, 32% of their mean size (0.11 eV without RPBE)", "signs": "agree"}, "rates": {"about": "By transition-state theory, at kT/h over the highest in free energy of the top and the two sides, with no tunnelling, diffusion or count of equivalent paths. Where two fragments meet, a constant is per site, and is to be multiplied by both coverages. The adsorbate's atoms vibrate harmonically on a rigid slab, with imaginary modes and those under 50 cm⁻¹ raised to that, which understates the entropy of what is loosely bound.", "°C": [200, 300, 400], "forward": {"rev-vdW-DF2_zero_point_change_to_the_top_eV": -0.01, "rev-vdW-DF2_prefactor_over_the_top_at_300_°C_per_s": "2.9e+12", "log10_rate_constant_per_s": {"rev-vdW-DF2": [11.6, 11.7, 11.9], "r²SCAN+rVV10": [12.0, 12.1, 12.1], "optB88-vdW": [11.6, 11.8, 11.9], "RPBE": [11.1, 11.4, 11.5], "range": [0.9, 0.7, 0.6], "range_without_RPBE": [0.4, 0.4, 0.2]}}, "backward": {"rev-vdW-DF2_zero_point_change_to_the_top_eV": -0.05, "rev-vdW-DF2_prefactor_over_the_top_at_300_°C_per_s": "1.0e+13", "log10_rate_constant_per_s": {"rev-vdW-DF2": [1.7, 3.7, 5.1], "r²SCAN+rVV10": [3.1, 4.9, 6.2], "optB88-vdW": [2.0, 4.0, 5.4], "RPBE": [-1.3, 1.3, 3.1], "range": [4.4, 3.6, 3.1], "range_without_RPBE": [1.4, 1.2, 1.1]}}}, "in_rev-vdW-DF2": {"apart": {"Ru(CH3C(O)CC(CH3)O)(acac)(CO)2*": "Ru to 2 Ru and 1 Si; O to 1 Si; C to 1 Ru and 1 Si; O to 1 Ru; C to 1 Ru (×2)", "Ru(acac)(CO)2*": "Ru to 2 Ru and 1 Si; C to 1 Ru (×3)", "CH3C(O)CC(CH3)O*": "O to 1 Si (×2); C to 1 Ru"}, "along_the_path": {"before": {"eV_against_the_top_on_the_structures_mesh": -0.09, "parting_Ru1–O21_Å": 2.13, "bonded": "Ru to 2 Ru and 1 Si; O to 1 Si; C to 1 Ru and 1 Si; O to 1 Ru; C to 1 Ru (×2)"}, "top": {"eV_against_the_top_on_the_structures_mesh": 0.0, "parting_Ru1–O21_Å": 2.25, "bonded": "Ru to 2 Ru and 1 Si; O to 1 Si; C to 1 Ru and 1 Si; O to 1 Ru; C to 1 Ru (×2)"}, "after": {"eV_against_the_top_on_the_structures_mesh": -0.16, "parting_Ru1–O21_Å": 3.33, "bonded": "Ru to 2 Ru and 1 Si; O to 1 Si; O to 1 Ru (×2); C to 1 Ru and 1 Si; C to 1 Ru (×2)"}}, "at_the_top": {"bonds_to_the_slab_Å": {"Ru1–Si(s)": [2.23], "Ru1–Ru(s)": [2.84, 2.85], "O7–Si(s)": [1.76], "C22–Si(s)": [1.91], "C22–Ru(s)": [2.42], "O28–Ru(s)": [2.14], "C29–Ru(s)": [2.06], "C31–Ru(s)": [2.06]}, "own_bonds_Å": {"C2–C6": 1.49, "C6–O7": 1.32, "C6–C8": 1.39, "C8–C10": 1.43, "C10–C11": 1.5, "Ru1–O15": 2.19, "C10–O15": 1.28, "C16–C20": 1.51, "Ru1–O21": 2.25, "C20–O21": 1.28, "C20–C22": 1.46, "C22–C23": 1.44, "C23–C24": 1.5, "C23–O28": 1.27, "Ru1–C29": 2.01, "C29–O30": 1.19, "Ru1–C31": 2.0, "C31–O32": 1.19}, "bader_charge_e": -2.45, "bader_charges_e": {"Ru1": 0.28, "C2": 0.01, "C6": 0.66, "O7": -1.34, "C8": -0.03, "C10": 0.79, "C11": 0.0, "O15": -1.12, "C16": 0.01, "C20": 0.77, "O21": -1.11, "C22": -0.75, "C23": 0.78, "C24": 0.02, "O28": -1.09, "C29": 0.72, "O30": -1.11, "C31": 0.72, "O32": -1.1}, "work_function_eV": {"clean": 5.13, "with_it": 4.17}, "d_band_centre_of_the_bonded_atoms_when_clean_eV": -1.32, "largest_move_of_a_slab_atom_Å": 0.58, "wavenumbers_cm-1": "97i 52 59 62 72 80 86 92 100 103 125 134 137 140 145 150 172 180 195 200 206 218 222 232 235 250 259 281 340 355 361 379 404 414 452 458 483 488 496 524 534 535 583 607 610 627 638 803 835 915 925 940 976 993 997 1002 1003 1005 1007 1010 1177 1234 1240 1289 1332 1335 1338 1339 1347 1367 1397 1401 1405 1407 1419 1422 1426 1434 1452 1467 1545 1747 1773 2875 2924 2936 2948 2974 2996 2999 3014 3046 3051 3052 3054 3101", "structure_Å": "Ru1 0.00 0.00 1.84; C2 4.63 -4.04 3.62; H3 5.22 -4.39 2.75; H4 5.32 -3.65 4.38; H5 4.09 -4.91 4.01; C6 3.67 -3.00 3.15; O7 2.75 -3.43 2.30; C8 3.71 -1.70 3.60; H9 4.45 -1.49 4.37; C10 2.84 -0.62 3.26; C11 2.90 0.64 4.06; H12 3.50 0.54 4.97; H13 1.88 0.98 4.33; H14 3.33 1.44 3.43; O15 2.05 -0.66 2.26; C16 -0.69 -4.22 3.30; H17 0.33 -4.59 3.12; H18 -0.72 -3.84 4.33; H19 -1.41 -5.05 3.18; C20 -0.97 -3.08 2.36; O21 -0.04 -2.21 2.28; C22 -2.22 -2.90 1.63; C23 -3.41 -2.67 2.39; C24 -3.59 -3.11 3.81; H25 -2.87 -2.60 4.47; H26 -4.60 -2.85 4.14; H27 -3.44 -4.20 3.91; O28 -4.37 -1.98 1.91; C29 0.25 1.98 2.05; O30 0.34 2.63 3.04; C31 -1.95 0.35 2.03; O32 -2.61 0.38 3.02; Si(s) 0.41 -0.52 -0.30; Ru(s) -2.10 0.52 -0.02; Ru(s) 0.27 2.16 0.00; Si(s) 2.81 -3.74 0.57; Si(s) -2.15 -2.00 -0.05; Ru(s) -2.05 -4.61 -0.08; Ru(s) -4.55 -1.24 -0.09"}}, "notes": ["Whatever has over nine atoms other than H is in a wider cell than the rest. Each energy is taken against its own cell's clean slab."], "run_times": ["a search for a fragment's poses with the learned potential PET-MAD (144 atoms): 1,921 s on 16 vCPUs (AMD EPYC).", "a search for a step's saddles with the learned potential PET-MAD (144 atoms): 3,057 s on 16 vCPUs (Intel Xeon).", "rev-vdW-DF2 search for a saddle and its ends in our DFT code, with the learned potential PET-MAD choosing the steps, 2 runs (144 atoms): 321 to 5,999 s each on 16 vCPUs (AMD EPYC).", "rev-vdW-DF2 relaxation of a slab in our DFT code (112 atoms): 51 s on 16 vCPUs (AMD EPYC).", "rev-vdW-DF2 single point on a slab in our DFT code, with a search for lower electronic states, 3 runs (112 to 144 atoms): 32 to 662 s each on 16 vCPUs (AMD EPYC).", "r²SCAN+rVV10 single point on a slab in our DFT code, with a search for lower electronic states, 2 runs (112 to 144 atoms): 232 to 1,079 s each on 16 vCPUs (AMD EPYC, Intel Xeon).", "optB88-vdW single point on a slab in our DFT code, with a search for lower electronic states, 2 runs (112 to 144 atoms): 64 to 84 s each on 16 vCPUs (AMD EPYC).", "RPBE single point on a slab in our DFT code, with a search for lower electronic states, 2 runs (112 to 144 atoms): 51 to 82 s each on 16 vCPUs (AMD EPYC).", "searches for saddles and their ends with a learned potential, and not DFT (144 atoms): 15 s on one shared H100.", "rev-vdW-DF2 force constants of an adsorbate by finite differences in our DFT code, 6 runs (144 atoms): 757 to 2,587 s each on 16 vCPUs (AMD EPYC, Intel Xeon)."]}